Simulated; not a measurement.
{"formula": "(CH3NH3)2NaRuBr6", "space_group": "C2/m", "property": "band gap", "method": {"name": "HSE06, without phonons or spin–orbit coupling", "program": "dft", "known_error": "In our one test on a magnet of a 4d or 5d metal HSE06's gap was about 2 eV wider than the measured one, and in 44 magnetic insulators of 3d metals it missed by 0.7 eV on average."}, "notes": ["The least direct gap is taken within one spin.", "An atomic sphere holds only a third to three quarters of a 4d or 5d ion's spin.", "Coordinates of k are in the reciprocal axes of the conventional cell.", "The remaining notes are on the crystal's structure and ground state.", "r²SCAN+rVV10 can choose the wrong magnetic order, or give one to a crystal that really has none."], "caution": "The crystal's structure or ground state is in some doubt; see the notes after the results.", "values": {"band_gap_eV": 1.94, "gap_type": "indirect", "valence_top_at": "zone-boundary point k = (1, 0, 0)", "conduction_bottom_at": "zone-boundary point k = (0, 0, 0.5)", "least_direct_gap_eV": 2.02, "least_direct_gap_at": "zone-boundary point k = (1, 0, 0)", "sizes_of_the_largest_moments_within_atomic_spheres_μB": {"Ru": 0.82}}, "structure": {"cell": {"a": 12.766, "b": 7.308, "c": 7.12, "beta": 90.57}, "sites": [["Na", "2a", 0, 0, 0], ["Ru", "2c", 0, 0, 0.5], ["C", "4i", 0.3282, 0, 0.8797], ["N", "4i", 0.3416, 0, 0.6716], ["H", "4i", 0.405, 0, 0.9465], ["H", "4i", 0.4194, 0, 0.6371], ["H", "8j", 0.1914, 0.3868, 0.39], ["H", "8j", 0.215, 0.3782, 0.0808], ["Br", "4i", 0.1618, 0, 0.2969], ["Br", "8j", 0.0784, 0.2438, 0.7091]], "relaxed_in": "r²SCAN+rVV10", "starting_structure": "a calculated one from the Open Quantum Materials Database"}, "ground_state": {"method": "r²SCAN+rVV10", "program": "dft", "energy_above_hull_meV_per_atom": 47, "band_gap_eV": 0.5, "magnetic_order": "ferromagnetic", "kind_of_order_is_decided_in_this_method": false}, "notes_on_the_results": {"notes": ["Both edges belong to the minority spin.", "The remaining notes are on the crystal's structure and ground state.", "The crystal's relaxation began in space group P-3m1 with 24 atoms in the primitive cell, and didn't keep that symmetry.", "The magnetic order is undecided, since the lowest states are too close to rank with confidence. The spins lie 7.1 Å or more apart and hardly couple, so they would be paramagnetic at all but the lowest temperatures.", "The ground state leaves out spin–orbit coupling, which is strong on Ru, and can change or remove the moments, and with them the order and any gap."]}, "run_times": {"this_property": ["HSE06 single point with band energies (24 atoms, 24 k-points, bands at 6 k-points, spin-polarised): 95 s on 16 vCPUs (Intel Xeon)."]}}